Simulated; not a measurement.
{"fragment": "Ru(tmm)(CO)", "formula": "RuC5H6O", "abbreviations": {"tmm": "trimethylenemethane, C4H6"}, "face": "RuAl(100)", "about": "Part of a network of reactions for the thermal atomic layer deposition of RuAl on itself. The slab was cut from the crystal at rev-vdW-DF2's lattice (a = 2.993 Å), and is 8.8 Å thick, with its lowest 57% of atoms held and Al outermost. In rev-vdW-DF2 it had the lowest surface energy of 8 endings of 5 low-index faces that aren't polar, each in its smallest cell, at chemical potentials midway between those of the film's equilibria with its two neighbouring solids. In rev-vdW-DF2's tests of this slab with Cl, CO and an adatom, a finer k-mesh than the energies' moved an energy of adsorption by up to 0.02 eV (0.9%), a wider cell (where the site was the same) by 0.02 eV (0.9%), and more held layers by 0.02 eV (1.2%), where the percentages are of those energies' mean size.", "method": "Plane-wave PAW DFT. rev-vdW-DF2 made the structures and vibrations, from starts that learned potentials proposed, and r²SCAN+rVV10, optB88-vdW and RPBE are single points on those structures. optB88-vdW is close kin to rev-vdW-DF2, so their agreement shows little, and RPBE has no dispersion, so it binds large fragments too weakly. A star marks what is adsorbed. Each fragment is alone in its cell on a clean face, where a film that grows is crowded and rough. Energies are electronic, with no zero-point energy unless they say so. The slab is Al48Ru36, with its lowest 48 atoms held, in a cell of 1.07 nm² by 27.5 Å, with a dipole correction. Its k-mesh is 2×2 shifted for structures and 3×3 for energies, which are extrapolated from a Gaussian smearing of 0.2 eV. Each energy had a search for lower electronic states. rev-vdW-DF2's also tested for a magnet, and the other methods have spin only where it found one. Free molecules and solids were relaxed in rev-vdW-DF2 too, in cells and meshes of their own, and each method has one cutoff for them and the slab. Atoms count as bonded within 1.22 times the sum of their covalent radii plus 0.1 Å, and hollows of different stacking aren't told apart. Wavenumbers are with the slab held still, so by the reduced mass the stretch of a bond to one of its atoms is too low, by up to about half where that atom is much the lighter.", "search": "The learned potential PET-MAD relaxed 112 starts, which were made by docking it at random sites. It then tried 96 changes to the lowest. Another learned potential relaxed 144 more starts. DFT relaxed 5 of the proposed structures.", "known_errors": ["Against 9 binding energies of H, O and small molecules on Ru, Rh and Ir, derived from measurements, the mean absolute error was 0.33 eV (29% of the mean size) in rev-vdW-DF2, 0.49 (43%) in r²SCAN+rVV10, 0.33 (29%) in optB88-vdW and 0.29 (25%) in RPBE. In rev-vdW-DF2, all of them were too strong. RPBE's error is mostly that of NH₃ and two alkanes, which it binds too weakly or not at all. In rev-vdW-DF2, 7 differences between them of over 0.2 eV (0.61 on average) were 25% off, and 100% had the right sign. So rev-vdW-DF2 missed our pass mark (0.2 eV and 25%, with differences under 50% off and 85% right in sign). Trends between faces are barely tested. No measured case had a halogen, a precursor or a large ligand, or was on Mo or a compound.", "In all 26 whole reactions that were checked against tabulated enthalpies (of metal halides, carbonyls and RuO₄), all four methods put the way from the gaseous precursor to the film too far uphill, by a mean 1.6 to 1.9 eV a molecule (47% to 57% of the mean size). Their spread doesn't show this error, and how it's shared among the steps is unknown.", "A random 75 early fragments were searched again, about three times as hard and from another seed. In rev-vdW-DF2 that found a state over 0.1 eV lower (3% of a mean formation energy) in 6 of them, by at most 0.8 eV. The larger ones among them had had about 50 to 65 starts on PET-MAD, where later ones have 112."], "formation_energy_eV": {"reaction": "Ru(solid) + 5 CH4(g) + H2O(g) → Ru(tmm)(CO)* + 8 H2(g)", "rev-vdW-DF2": 4.49, "r²SCAN+rVV10": 5.19, "optB88-vdW": 4.32, "RPBE": 5.71, "range": "1.39 eV, 28% of their mean size (0.87 eV without RPBE)", "signs": "agree"}, "in_rev-vdW-DF2": {"bonded": "Ru to 4 Al and 1 Ru; C to 1 Al (×2)", "bonds_to_the_slab_Å": {"Ru1–Al(s)": [2.52, 2.52, 2.74, 2.74], "Ru1–Ru(s)": [3.01], "C6–Al(s)": [2.32], "C9–Al(s)": [2.32]}, "own_bonds_Å": {"Ru1–C2": 2.23, "Ru1–C5": 2.08, "C2–C5": 1.42, "Ru1–C6": 2.43, "C5–C6": 1.46, "Ru1–C9": 2.43, "C5–C9": 1.46, "Ru1–C12": 1.84, "C12–O13": 1.18}, "bader_charge_e": -2.11, "bader_charges_e": {"Ru1": -0.58, "C2": -0.11, "C5": -0.09, "C6": -0.46, "C9": -0.46, "C12": 0.66, "O13": -1.18}, "work_function_eV": {"clean": 3.36, "with_it": 3.77}, "d_band_centre_of_the_bonded_atoms_when_clean_eV": -1.24, "largest_move_of_a_slab_atom_Å": 0.19, "wavenumbers_cm-1": "51 84 93 113 121 155 166 171 290 295 374 407 409 469 485 553 635 679 722 772 857 862 890 950 961 1005 1035 1291 1339 1383 1412 1466 1831 2937 2939 3048 3055 3056 3136", "structure_Å": "Ru1 0.00 0.00 1.72; C2 0.20 0.30 3.92; H3 0.79 -0.48 4.39; H4 -0.75 0.55 4.39; C5 0.86 1.28 3.12; C6 2.12 0.93 2.48; H7 2.73 0.17 2.99; H8 2.71 1.80 2.18; C9 0.04 2.31 2.48; H10 0.63 3.20 2.18; H11 -0.88 2.59 3.00; C12 -0.98 -1.46 2.24; O13 -1.58 -2.36 2.72; Ru(s) 0.15 0.22 -1.28; Al(s) 0.58 -1.84 0.11; Al(s) -0.29 2.24 0.19; Al(s) 2.19 0.59 0.19; Al(s) -1.92 -0.17 0.11"}, "run_times": ["a search for a fragment's poses with the learned potential PET-MAD (97 atoms): 719 s on 16 vCPUs (AMD EPYC).", "relaxations with a learned potential, and not DFT (97 atoms): 31 s on one shared H100.", "rev-vdW-DF2 relaxation of a slab, 6 runs (84 to 97 atoms): 28 to 454 s each on 16 vCPUs (AMD EPYC).", "rev-vdW-DF2 single point on a slab, with a search for lower electronic states, 3 runs (84 to 97 atoms): 16 to 369 s each on 16 vCPUs (AMD EPYC).", "r²SCAN+rVV10 single point on a slab, with a search for lower electronic states, 2 runs (84 to 97 atoms): 105 to 216 s each on 16 vCPUs (AMD EPYC).", "optB88-vdW single point on a slab, with a search for lower electronic states, 2 runs (84 to 97 atoms): 30 to 71 s each on 16 vCPUs (AMD EPYC).", "RPBE single point on a slab, with a search for lower electronic states, 2 runs (84 to 97 atoms): 25 to 63 s each on 16 vCPUs (AMD EPYC).", "rev-vdW-DF2 force constants of an adsorbate by finite differences in the DFT code, 3 runs (97 atoms): 441 to 529 s each on 16 vCPUs (AMD EPYC)."]}